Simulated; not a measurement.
{"series": "Permittivity and gap: a (hkl) superlattice of rutile TiO₂ and GeO₂, with 2 and 2 planes of cations in turn, stress-free", "what_changes": "the layers' plane", "about": "These values are gathered from the members' own records, and the series may have further members that aren't given here. A pair of members is compared in the methods that have both. The methods disagree on it if two put it in opposite orders, each by more than any stated margin, and it's otherwise too close to tell if one is within that margin. Signs are counted likewise. A percentage is null where the mean size is within the margin. Agreement between methods doesn't show that they're right.", "quantities": [{"quantity": "1000 over the static permittivity normal to the layers", "methods_and_checks": ["DFT in VASP at 0 K, in small ordered cells, from structures that the learned potential PET-MAD proposed. Each functional has its own relaxations. A ferroelectric cell's permittivity is that of one frozen domain. So a dopant or strain that makes it more polar can lower it here, and yet raise it at room temperature, by bringing the Curie point nearer. No such permittivity has a check against measurements. Of the checks against measurements that bear on such cells, r²SCAN+rVV10 passed 1 and missed 2, as the members' records say. None was of a superlattice. Undoped rutile TiO₂ is much too soft here. Its permittivity in r²SCAN+rVV10 is about 270 along a and 440 along c, against a measured 90 and 167 at room temperature, and 115 and 251 at 4 K (Samara and Peercy). So it probably turns polar too readily with strain or dopants. In PBEsol even the stress-free crystal distorts, by its vibration at (½, ½, ¼), which the real one doesn't."], "members": [{"r²SCAN+rVV10": 34.9, "PBEsol": 32.1, "LDA": 34.3}, {"note": "By formal charges, its ions' shifts give a polarisation in µC/cm² of 5.3 in r²SCAN+rVV10, 6.2 in PBEsol and 5.6 in the LDA.", "r²SCAN+rVV10": 39.4, "PBEsol": 35.5, "LDA": 39.5}, {"r²SCAN+rVV10": 42.4, "PBEsol": 39.6, "LDA": 42.7}, {"note": "Its own record lists a doubt.", "r²SCAN+rVV10": 38.1, "PBEsol": 33.3, "LDA": 37.7}]}, {"quantity": "1000 over the mean static permittivity", "methods_and_checks": ["DFT in VASP at 0 K, in small ordered cells, from structures that the learned potential PET-MAD proposed. Each functional has its own relaxations. A ferroelectric cell's permittivity is that of one frozen domain. So a dopant or strain that makes it more polar can lower it here, and yet raise it at room temperature, by bringing the Curie point nearer. No such permittivity has a check against measurements. Of the checks against measurements that bear on such cells, r²SCAN+rVV10 passed 1 and missed 2, as the members' records say. None was of a superlattice. Undoped rutile TiO₂ is much too soft here. Its permittivity in r²SCAN+rVV10 is about 270 along a and 440 along c, against a measured 90 and 167 at room temperature, and 115 and 251 at 4 K (Samara and Peercy). So it probably turns polar too readily with strain or dopants. In PBEsol even the stress-free crystal distorts, by its vibration at (½, ½, ¼), which the real one doesn't."], "members": [{"r²SCAN+rVV10": 11.5, "PBEsol": 3.9, "LDA": 8.3}, {"note": "By formal charges, its ions' shifts give a polarisation in µC/cm² of 5.3 in r²SCAN+rVV10, 6.2 in PBEsol and 5.6 in the LDA.", "r²SCAN+rVV10": 19.7, "PBEsol": 14.4, "LDA": 19.9}, {"r²SCAN+rVV10": 32.1, "PBEsol": 32.1, "LDA": 33.2}, {"note": "Its own record lists a doubt.", "r²SCAN+rVV10": 14.6, "PBEsol": 5.4, "LDA": 14.3}]}, {"quantity": "the permittivity between fields of ±1 MV/cm normal to the layers", "methods_and_checks": ["DFT in VASP at 0 K, in small ordered cells, from structures that the learned potential PET-MAD proposed. Each functional has its own relaxations. Of the checks against measurements that bear on such cells, r²SCAN+rVV10 passed none and missed 1, as the members' records say. None was of a superlattice."], "members": [{"r²SCAN+rVV10": 28.8, "PBEsol": 31.1, "LDA": 29.2}, {"r²SCAN+rVV10": 25.7, "PBEsol": 28.2, "LDA": 25.3}, {"r²SCAN+rVV10": 23.5, "PBEsol": 25.2, "LDA": 23.4}, {"note": "Its own record lists a doubt.", "r²SCAN+rVV10": 26.3, "PBEsol": 29.9, "LDA": 26.5}]}, {"quantity": "the gap, in eV", "methods_and_checks": ["DFT in VASP at 0 K, in small ordered cells, from structures that the learned potential PET-MAD proposed. Each functional has its own relaxations, but for the hybrids and any G₀W₀, which are on the r²SCAN+rVV10 structures. Of the checks against measurements that bear on such cells, HSE06 passed 1 and missed none, as the members' records say. None was of a superlattice."], "members": [{"r²SCAN+rVV10": 1.95, "PBEsol": 1.47, "LDA": 1.43, "HSE06": 3.29, "dielectric-dependent hybrid": 3.14}, {"r²SCAN+rVV10": 2.09, "PBEsol": 1.64, "LDA": 1.66, "HSE06": 3.34, "dielectric-dependent hybrid": 3.28}, {"r²SCAN+rVV10": 2.47, "PBEsol": 2.06, "LDA": 2.01, "HSE06": 3.79, "dielectric-dependent hybrid": 3.75}, {"note": "Its own record lists a doubt.", "r²SCAN+rVV10": 2.07, "PBEsol": 1.6, "LDA": 1.65, "HSE06": 3.35, "dielectric-dependent hybrid": 3.25}]}]}